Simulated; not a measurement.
{"material": "amorphous Y₆₄Hf₃₆ oxide", "nominal_atomic_percent": {"Hf": 13.43, "O": 62.69, "Y": 23.88}, "how_its_cells_were_made": "The learned potential PET-MAD-S 1.6 cooled 6 melts of about 100 atoms (starting temperature 4200 to 4500 K) at 97 to 880 K/ps, with its pressure corrected to DFT's, to 45% of their starting temperature, and then to 300 K in a few ps. VASP, in r²SCAN+rVV10 without spin, then relaxed each glass's atoms and volume at 0 K. Springs kept the hot anions from pairing. So fast a quench leaves more disorder than a real glass has, and the composition may really crystallise or unmix.", "cell": "Number 3 of 6. One cell's values scatter about the glass's.", "atoms_in_the_cell": {"Hf": 13, "O": 62, "Y": 24}, "structure": {"method": "A learned potential's quench, last relaxed in r²SCAN+rVV10 by our DFT code.", "cubic_cell_side_angstrom": 11.147, "positions_angstrom": {"Hf": [[7.87, 8.41, 4.16], [3.98, 8.7, 9.48], [1.91, 2.5, 9.99], [4.62, 10.45, 3.47], [10.96, 9.65, 6.0], [8.17, 6.34, 1.68], [10.8, 6.69, 4.36], [4.27, 4.55, 10.69], [5.53, 8.91, 6.32], [1.52, 6.88, 10.85], [7.41, 3.81, 8.2], [5.8, 2.46, 5.8], [2.34, 10.53, 0.99]], "O": [[8.12, 8.66, 8.84], [7.67, 1.56, 1.39], [4.17, 6.35, 3.16], [11.01, 2.77, 10.65], [4.16, 2.03, 7.04], [4.49, 3.68, 4.72], [2.95, 8.78, 0.04], [4.75, 7.05, 5.68], [1.57, 2.32, 8.1], [2.5, 5.25, 6.69], [9.69, 8.26, 5.17], [5.63, 9.91, 1.88], [5.57, 1.12, 4.1], [2.65, 7.25, 8.94], [3.68, 10.47, 8.76], [8.44, 10.05, 3.03], [7.38, 4.68, 2.8], [9.12, 4.75, 0.73], [10.46, 5.77, 6.18], [6.76, 1.97, 7.66], [6.4, 5.81, 0.47], [7.85, 3.2, 10.08], [8.3, 5.68, 8.62], [0.27, 2.57, 5.62], [7.02, 0.18, 9.93], [6.76, 7.36, 2.74], [2.36, 4.5, 10.08], [10.63, 8.46, 7.73], [3.58, 0.49, 2.07], [9.51, 7.44, 2.83], [10.28, 4.92, 3.59], [9.34, 3.34, 7.69], [1.13, 7.93, 5.7], [2.15, 0.66, 10.68], [7.72, 6.54, 5.17], [1.75, 3.15, 2.69], [5.59, 8.54, 10.69], [6.19, 4.41, 6.58], [0.2, 10.14, 4.1], [3.24, 9.08, 2.74], [3.78, 9.67, 5.38], [4.6, 3.76, 1.39], [5.67, 10.73, 7.16], [5.56, 4.97, 9.17], [9.37, 10.4, 0.37], [7.53, 8.95, 6.27], [0.03, 6.4, 9.52], [2.73, 1.31, 4.75], [9.74, 0.12, 8.97], [9.51, 11.12, 6.23], [1.04, 10.98, 6.86], [9.96, 2.13, 3.26], [7.7, 2.54, 5.08], [0.39, 8.46, 0.34], [6.03, 9.29, 4.36], [0.81, 5.48, 0.96], [5.31, 7.77, 8.13], [8.36, 7.77, 0.23], [3.44, 6.25, 0.47], [0.7, 11.15, 1.81], [1.4, 6.59, 3.45], [4.07, 2.59, 10.08]], "Y": [[0.98, 6.68, 7.49], [10.74, 1.42, 7.47], [3.87, 2.38, 3.02], [8.79, 7.24, 7.02], [6.89, 7.0, 9.79], [2.37, 3.17, 6.12], [7.21, 9.89, 0.48], [5.2, 1.04, 8.98], [2.56, 5.2, 2.28], [9.01, 1.25, 10.68], [8.03, 1.05, 3.45], [9.95, 4.63, 9.85], [4.8, 7.76, 1.55], [6.95, 3.61, 1.01], [10.41, 9.48, 2.1], [5.98, 5.57, 4.26], [2.95, 7.74, 4.48], [7.89, 10.66, 7.75], [3.13, 0.1, 6.68], [9.59, 3.71, 5.24], [10.03, 9.0, 9.86], [4.48, 5.78, 7.38], [0.72, 1.1, 3.82], [10.79, 3.72, 1.87]]}}, "density": {"method": "The volume that VASP's r²SCAN+rVV10 gave after the learned potential's quench.", "known_error": "It was 4% from the measured density (root mean square) in 45 oxide glasses and dense films.", "g_per_cm3": 6.53}, "thermal_conductivity": {"method": "Calculated by the harmonic theory of Allen and Feldman, in r²SCAN+rVV10 without spin, by our plane-wave PAW DFT code. That relaxed the cell's atoms again at its volume, to 0.003 eV/Å, and found its force constants by perturbation theory, at 500 eV and Γ. They were interpolated to 4×4×4 wavevectors, with the long-ranged forces of the Born charges. A mode's diffusivity sums its couplings to the others by the heat flux, and we gave that sum's delta function a Gaussian's standard deviation of 1 meV, which is four spacings of the lower half of the modes. The modes have Bose–Einstein statistics, and the structure is frozen at every temperature. Anharmonicity, the long free paths of sound waves, any electrons' heat and a film's interfaces are left out.", "known_error": "It usually reads low, and it failed its check on films. For about 55 bulk oxide glasses at room temperature, it gave a median 0.8 of the measured value, and 0.65 to 1.1 for eight in ten. About a quarter of those were measured as diffusivities, which we multiplied by our own heat capacities. For 19 oxide and nitride films the median was 0.8 too, but that range was 0.5 to 1.6, and it predicted the changes between one laboratory's films no better than assuming none. In–Zn and In–Ga–Zn oxides read 0.45 to 0.75, and no oxide of Hf or Zr could be checked. Other temperatures are nearly unchecked, and the cold values can be much lower still, as Si₃N₄'s was at 100 K.", "at_300_k_w_per_m_k": 0.838, "along_x_y_and_z_at_300_k_w_per_m_k": [0.799, 0.813, 0.904], "by_temperature_w_per_m_k": {"100 K": 0.44, "150 K": 0.601, "200 K": 0.712, "250 K": 0.787, "300 K": 0.838, "400 K": 0.9, "500 K": 0.933, "600 K": 0.952}}, "dielectric_response": {"method": "Perturbation theory in r²SCAN+rVV10 by our DFT code, on a shifted 2×2×2 mesh, with the ions' part from the harmonic modes at Γ. One soft mode can dominate that part in a cell.", "known_error": "These weren't themselves checked against measurements. In 356 oxide cells both constants were a median 2% above those of a method in VASP, whose static constant erred by about 25% against measured oxides. That one was 1.6 to 1.8 times too high for five of nine films with much La or Zr, and only 0.4 to 0.6 of the four highest measured constants, those of Nb₂O₅, SrTa₂O₆, LaLuO₃ and a bismuth borate.", "electronic_dielectric_constant": 3.98, "static_dielectric_constant": 17.8, "mean_born_charges_e": {"Hf": 4.67, "O": -2.44, "Y": 3.77}}, "notes_on_the_results": {"remarks": ["2 of the 6 melts showed Bragg peaks at first, and ended amorphous only when cooled again, faster."]}, "run_times": ["r²SCAN+rVV10 relaxation, perturbation theory with a field and Allen–Feldman sums in our DFT code (99 atoms): 735 s on 16 vCPUs (AMD EPYC)."]}